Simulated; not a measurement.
{"subject": "A step of wet etching: the Si–N bond of SiF₃–NHBH₂, attacked in water by HF, with 3 further water molecules", "context": "The cluster is a free molecule that stands for one site of SiBN, with no lattice to hold it. The etchant is met in dilute HF. Clusters and etchants are crossed systematically, so this needn't be a workable etch, and one step's rate isn't a film's etch rate.", "cluster_smiles": "B[NH:2][Si:1](F)(F)F", "etchant_smiles": "[FH:3]", "numbered_atoms": "1 is the centre, 2 leaves it, and 3 or an atom like it attacks. Protons on N, O, S and halogens are free to move, so the names are of the starting forms.", "total_charge": 0, "method": {"search": "A learned potential (OrbMol-v2), with a correction for the solvent that we fitted to DFT, searched at random for the complexes, intermediates and saddles, with protons passing directly or by way of the other molecules. It kept only paths on which the named etchant breaks the named bond, though a water may bind the centre too, and which leave the cluster's other bonds whole. So an attack by another of the molecules, on another bond or on a capping group may be faster. Most of that search ran on a quicker network that we taught to copy the potential, which then refined the lowest. All structures are closed shells, so no path by way of radicals, or of the solid's own electrons and holes, was searched.", "structures_and_vibrations": "B3LYP-D4 in PySCF, in a C-PCM continuum of water with SMD's radii (but at least 2 Å for metals), then converged the lowest candidates, followed each saddle downhill to both its ends by relaxations in short steps, and gave the vibrations, by differences of its forces. Its basis is def2-SVP on H to F, and def2-TZVP on heavier atoms without the main groups' f functions, with diffuse functions on N, chalcogens and halogens. Every structure, vibration and energy here is from DFT or beyond. ", "energies": "Final energies are single points by PySCF, in the def2-TZVPD basis with density fitting, in SMD's continuum of water at 25 °C, with SMD18's radii for Br and I and at least 2 Å for each metal. Elements past Kr have def2's scalar-relativistic core potentials, and there is no other relativity, no spin–orbit coupling and no counterpoise correction. The second continuum is C-PCM, with 1.2 times the van der Waals radii (1.32 Å for H, and at least 2.4 Å for metals) and no surface tensions. The values in a vacuum are on the same structures. There most ions with two or more negative charges don't bind their last electrons, which only the basis holds in. CCSD(T) is a composite estimate of its basis limit in a vacuum, with ωB97M-V's solvation energy added: Hartree–Fock in quadruple zeta, MP2's correlation extrapolated from triple and quadruple zeta (both by PySCF), and Psi4's DLPNO-CCSD(T) less its local MP2 in triple zeta, with its normal cut-offs, but for a tight one on pairs and looser ones on triples. The bases are jun-cc-pV(n+d)Z for H, B to F and Al to Cl, cc-pwCVnZ for the d block, and aug-cc-pwCVnZ less its highest diffuse shell for the heavier p block, with core potentials from Cu on. The d block's outer cores and the heavier p block's d shells are correlated, and other cores are frozen. On 14 small reactions of ours, the local approximation was 0.014 eV (0.6% of their mean size) from canonical CCSD(T) on average, and at most 0.04 eV (3%), and bound every complex a little too weakly.", "charges_and_bond_orders": "Charges, Wiberg's bond orders (both in intrinsic atomic orbitals) and frontier levels are ωB97M-V's in SMD. Atoms are numbered by their lines in that point's own structure, and angles are in degrees.", "free_energies": "A free energy adds to each method's energy the zero-point and thermal terms of a rigid rotor and harmonic oscillator, with Grimme's free-rotor entropy for soft modes, at 1 mol/L. Each state is the lowest arrangement that was found for it, with no symmetry number or entropy of conformers, so values are for one bond. Changes of conformer and of hydrogen bonds, the moves of protons away from an intermediate's centre or within the reactants' and products' complexes, and a metal's uptake of water are all taken to be fast.", "barriers_and_rates": "The barrier is the largest rise in free energy along the path, from the separate reactants, their complex, or any intermediate that is reached before that rise's top. B3LYP-D4, with estimated thermal terms, judges which minima off the path are so reached. But where such a minimum seemed deep enough to raise the barrier, and its way in lay within about 30 kJ/mol of that top, ωB97M-V at 25 °C settles it for all methods. Every method's barrier is along the path that is lowest by ωB97M-V, which needn't be its own lowest. Rates are Eyring's, with no tunnelling or recrossing. The continuum is that of pure water at 25 °C at every temperature, which is a rough stand-in for a hot or concentrated bath, and its own entropy is counted in the energy. Bringing molecules together costs a gas's entropy here, so a barrier from the separate reactants probably grows too fast with temperature, by roughly 15 kJ/mol in 100 K, and these rates give no reliable activation energy."}, "known_errors": "These calculations missed their check against measurements, in every method. On 31 measured rates of molecules in water, ωB97M-V's barriers are 13 kJ/mol (17%) off on average, which is over a hundredfold in rate. It orders 49 of 53 clearly different pairs of molecules' rates rightly, but its differences are about as far off as the measured ones are large. Against 19 etch rates of Si, Ge and their compounds, each taken as one site's barrier, it's 27 kJ/mol (30%) off, and orders only 16 of 21 clear pairs rightly, so it doesn't predict selectivities. Its 22 activation energies are 30 kJ/mol (51%) too low on average. No molecule tested an oxidation, fluoride's attack on Si, or any bond of Si or Ge but Si–O, and nothing tested HfO₂, ZrO₂, a low-k film or any III–V compound but AlN. For Si–N bonds, ωB97M-V's barriers are 38 kJ/mol (40%) too low on average against six etch rates of silicon nitride, and they wrongly make it faster than silica in dilute HF. In our own tests, three new searches in place of the one, with an earlier and less thorough way of following them up, moved 102 barriers by 4 kJ/mol (6%) on average, 13 of them by over 10, and by at most 26. Converging and vibrating the structures again in a triple-zeta basis on every atom moved 21 smaller cases' barriers by 1.2 kJ/mol (1.4%) on average, and by at most 4. The forces leave out the grid's response. Adding it, on a finer grid, moved 34 structures' free energies by 0.3 kJ/mol on average (0.4% of a typical barrier), and by at most 3.", "separate_reactants": {"about": "The zero of every level is the cluster alone at 1 mol/L, and the etchant together with its waters at 1 mol/L, each in the continuum.", "cluster": {"centre": "Si3", "centre's_charge": 2.12, "centre's_neighbours": [{"atoms": "Si3–N2", "group": "NH(B), which leaves", "length_ang": 1.688, "bond_order": 0.76, "charge": -1.01, "hydrogen_bonds_accepted": 0}, {"atoms": "Si3–F4", "group": "F", "length_ang": 1.586, "bond_order": 0.67, "charge": -0.56, "hydrogen_bonds_accepted": 0, "angle_from_the_leaving_atom": 110}, {"atoms": "Si3–F5", "group": "F", "length_ang": 1.588, "bond_order": 0.66, "charge": -0.56, "hydrogen_bonds_accepted": 0, "angle_from_the_leaving_atom": 113}, {"atoms": "Si3–F6", "group": "F", "length_ang": 1.589, "bond_order": 0.66, "charge": -0.56, "hydrogen_bonds_accepted": 0, "angle_from_the_leaving_atom": 113}], "highest_filled_eV": -11.646, "lowest_empty_eV": 0.733}, "etchant_with_its_waters": {"molecules": "HF + 3 H₂O", "highest_filled_eV": -11.694}}, "mechanism": "associative: the centre takes a new group, and the bond breaks afterwards", "lowest_path_found": [{"point": "the reactants' complex", "molecules": "BSiH₃NF₃ + HF + 3 H₂O", "free_energy_at_25_C_kJ_per_mol": {"ωB97M-V": 25.8, "PBE0-D3(BJ)": 25.9, "r²SCAN-D4": 23.6, "LC-ωPBE-D3(BJ)": 27.8, "CCSD(T)": 29.0, "ωB97M-V in C-PCM": 31.3}, "energy_without_thermal_terms_by_ωB97M-V_kJ_per_mol": -23.0, "centre": "Si3", "centre's_charge": 2.1, "centre's_neighbours": [{"atoms": "Si3–N2", "group": "NH(B), which leaves", "length_ang": 1.685, "bond_order": 0.77, "charge": -1.01, "hydrogen_bonds_accepted": 0}, {"atoms": "Si3–F4", "group": "F", "length_ang": 1.59, "bond_order": 0.66, "charge": -0.56, "hydrogen_bonds_accepted": 0, "angle_from_the_leaving_atom": 115}, {"atoms": "Si3–F5", "group": "F", "length_ang": 1.59, "bond_order": 0.66, "charge": -0.56, "hydrogen_bonds_accepted": 0, "angle_from_the_leaving_atom": 112}, {"atoms": "Si3–F6", "group": "F", "length_ang": 1.587, "bond_order": 0.67, "charge": -0.56, "hydrogen_bonds_accepted": 0, "angle_from_the_leaving_atom": 111}]}, {"point": "saddle 1", "what": "Between the two ends of its descents, Si3–F7 forms, H15 moves from O9 to O8 and H18 moves from F7 to O9.", "unstable_mode_per_cm": "120i", "that_mode_mostly_changes": ["Si3–F7", "F7–H18", "O9–H18"], "free_energy_at_25_C_kJ_per_mol": {"ωB97M-V": 31.1, "PBE0-D3(BJ)": 33.4, "r²SCAN-D4": 24.0, "LC-ωPBE-D3(BJ)": 34.2, "CCSD(T)": 39.1, "ωB97M-V in C-PCM": 39.4}, "energy_without_thermal_terms_by_ωB97M-V_kJ_per_mol": -18.1, "centre": "Si3", "centre's_charge": 2.07, "centre's_neighbours": [{"atoms": "Si3–N2", "group": "NH(B), which leaves", "length_ang": 1.698, "bond_order": 0.76, "charge": -0.99, "hydrogen_bonds_accepted": 0}, {"atoms": "Si3–F4", "group": "F", "length_ang": 1.594, "bond_order": 0.65, "charge": -0.57, "hydrogen_bonds_accepted": 0, "angle_from_the_leaving_atom": 118}, {"atoms": "Si3–F5", "group": "F", "length_ang": 1.593, "bond_order": 0.66, "charge": -0.57, "hydrogen_bonds_accepted": 0, "angle_from_the_leaving_atom": 118}, {"atoms": "Si3–F6", "group": "F", "length_ang": 1.604, "bond_order": 0.63, "charge": -0.58, "hydrogen_bonds_accepted": 0, "angle_from_the_leaving_atom": 106}, {"atoms": "Si3–F7", "group": "F", "length_ang": 2.494, "bond_order": 0.12, "charge": -0.6, "hydrogen_bonds_accepted": 2, "angle_from_the_leaving_atom": 77}], "other_changing_bonds": [{"atoms": "F7–H18", "length_ang": 1.189, "bond_order": 0.36}, {"atoms": "O9–H15", "length_ang": 1.022, "bond_order": 0.66}, {"atoms": "O9–H18", "length_ang": 1.163, "bond_order": 0.46}], "other_imaginary_modes_counted_as_real_per_cm": ["16i"]}, {"point": "intermediate 1", "what": "an adduct", "molecules": "BSiH₃NF₄⁻ + H₃O⁺ + 2 H₂O", "free_energy_at_25_C_kJ_per_mol": {"ωB97M-V": 3.8, "PBE0-D3(BJ)": 5.6, "r²SCAN-D4": -1.4, "LC-ωPBE-D3(BJ)": 4.6, "CCSD(T)": 13.1, "ωB97M-V in C-PCM": 22.5}, "energy_without_thermal_terms_by_ωB97M-V_kJ_per_mol": -58.8, "centre": "Si3", "centre's_charge": 2.02, "centre's_neighbours": [{"atoms": "Si3–N2", "group": "NH(B), which leaves", "length_ang": 1.743, "bond_order": 0.69, "charge": -0.97, "hydrogen_bonds_accepted": 0}, {"atoms": "Si3–F4", "group": "F", "length_ang": 1.637, "bond_order": 0.6, "charge": -0.6, "hydrogen_bonds_accepted": 0, "angle_from_the_leaving_atom": 123}, {"atoms": "Si3–F5", "group": "F", "length_ang": 1.655, "bond_order": 0.57, "charge": -0.58, "hydrogen_bonds_accepted": 1, "angle_from_the_leaving_atom": 120}, {"atoms": "Si3–F6", "group": "F", "length_ang": 1.708, "bond_order": 0.49, "charge": -0.61, "hydrogen_bonds_accepted": 1, "angle_from_the_leaving_atom": 93}, {"atoms": "Si3–F7", "group": "F", "length_ang": 1.69, "bond_order": 0.52, "charge": -0.65, "hydrogen_bonds_accepted": 0, "angle_from_the_leaving_atom": 91}]}, {"point": "saddle 2", "what": "Between the two ends of its descents, H14 moves from O9 to N2 and H17 moves from O10 to O9.", "unstable_mode_per_cm": "369i", "that_mode_mostly_changes": ["O9–H14", "N2–H14"], "free_energy_at_25_C_kJ_per_mol": {"ωB97M-V": 43.5, "PBE0-D3(BJ)": 42.7, "r²SCAN-D4": 35.3, "LC-ωPBE-D3(BJ)": 40.6, "CCSD(T)": 48.7, "ωB97M-V in C-PCM": 54.9}, "energy_without_thermal_terms_by_ωB97M-V_kJ_per_mol": -9.1, "centre": "Si3", "centre's_charge": 2.05, "centre's_neighbours": [{"atoms": "Si3–N2", "group": "NH₂(B), which leaves", "length_ang": 1.831, "bond_order": 0.55, "charge": -0.91, "hydrogen_bonds_accepted": 0}, {"atoms": "Si3–F4", "group": "F", "length_ang": 1.622, "bond_order": 0.62, "charge": -0.58, "hydrogen_bonds_accepted": 0, "angle_from_the_leaving_atom": 120}, {"atoms": "Si3–F5", "group": "F", "length_ang": 1.626, "bond_order": 0.62, "charge": -0.59, "hydrogen_bonds_accepted": 0, "angle_from_the_leaving_atom": 120}, {"atoms": "Si3–F6", "group": "F", "length_ang": 1.695, "bond_order": 0.51, "charge": -0.61, "hydrogen_bonds_accepted": 1, "angle_from_the_leaving_atom": 88}, {"atoms": "Si3–F7", "group": "F", "length_ang": 1.667, "bond_order": 0.54, "charge": -0.63, "hydrogen_bonds_accepted": 0, "angle_from_the_leaving_atom": 90}], "other_changing_bonds": [{"atoms": "N2–H14", "length_ang": 1.186, "bond_order": 0.51}, {"atoms": "O9–H14", "length_ang": 1.371, "bond_order": 0.29}]}, {"point": "intermediate 2", "what": "an adduct", "molecules": "BSiH₄NF₄ + 3 H₂O", "free_energy_at_25_C_kJ_per_mol": {"ωB97M-V": 17.5, "PBE0-D3(BJ)": 24.1, "r²SCAN-D4": 18.7, "LC-ωPBE-D3(BJ)": 19.7, "CCSD(T)": 17.8, "ωB97M-V in C-PCM": 21.9}, "energy_without_thermal_terms_by_ωB97M-V_kJ_per_mol": -37.8, "centre": "Si3", "centre's_charge": 2.09, "centre's_neighbours": [{"atoms": "Si3–N2", "group": "NH₂(B), which leaves", "length_ang": 1.993, "bond_order": 0.39, "charge": -0.84, "hydrogen_bonds_accepted": 0}, {"atoms": "Si3–F4", "group": "F", "length_ang": 1.649, "bond_order": 0.59, "charge": -0.61, "hydrogen_bonds_accepted": 0, "angle_from_the_leaving_atom": 180}, {"atoms": "Si3–F5", "group": "F", "length_ang": 1.615, "bond_order": 0.62, "charge": -0.59, "hydrogen_bonds_accepted": 0, "angle_from_the_leaving_atom": 86}, {"atoms": "Si3–F6", "group": "F", "length_ang": 1.616, "bond_order": 0.61, "charge": -0.58, "hydrogen_bonds_accepted": 0, "angle_from_the_leaving_atom": 87}, {"atoms": "Si3–F7", "group": "F", "length_ang": 1.618, "bond_order": 0.61, "charge": -0.58, "hydrogen_bonds_accepted": 0, "angle_from_the_leaving_atom": 87}]}, {"point": "saddle 3", "what": "Between the two ends of its descents, Si3–N2 breaks.", "unstable_mode_per_cm": "122i", "that_mode_mostly_changes": ["N2–Si3"], "free_energy_at_25_C_kJ_per_mol": {"ωB97M-V": 16.4, "PBE0-D3(BJ)": 25.9, "r²SCAN-D4": 17.5, "LC-ωPBE-D3(BJ)": 25.9, "CCSD(T)": 16.9, "ωB97M-V in C-PCM": 17.2}, "energy_without_thermal_terms_by_ωB97M-V_kJ_per_mol": -34.1, "note": "By ωB97M-V, with the thermal terms, it lies under a neighbouring minimum, and so is no barrier from that side.", "centre": "Si3", "centre's_charge": 2.15, "centre's_neighbours": [{"atoms": "Si3–N2", "group": "NH₂(B), which leaves", "length_ang": 2.442, "bond_order": 0.17, "charge": -0.81, "hydrogen_bonds_accepted": 0}, {"atoms": "Si3–F4", "group": "F", "length_ang": 1.609, "bond_order": 0.63, "charge": -0.59, "hydrogen_bonds_accepted": 0, "angle_from_the_leaving_atom": 179}, {"atoms": "Si3–F5", "group": "F", "length_ang": 1.587, "bond_order": 0.66, "charge": -0.56, "hydrogen_bonds_accepted": 0, "angle_from_the_leaving_atom": 81}, {"atoms": "Si3–F6", "group": "F", "length_ang": 1.586, "bond_order": 0.66, "charge": -0.56, "hydrogen_bonds_accepted": 0, "angle_from_the_leaving_atom": 79}, {"atoms": "Si3–F7", "group": "F", "length_ang": 1.588, "bond_order": 0.66, "charge": -0.56, "hydrogen_bonds_accepted": 0, "angle_from_the_leaving_atom": 81}]}, {"point": "the products' complex", "molecules": "SiHOF₄⁻ + BH₄N + H₃O⁺ + H₂O", "free_energy_at_25_C_kJ_per_mol": {"ωB97M-V": -36.6, "PBE0-D3(BJ)": -33.8, "r²SCAN-D4": -43.6, "LC-ωPBE-D3(BJ)": -35.7, "CCSD(T)": -30.1, "ωB97M-V in C-PCM": -26.0}, "energy_without_thermal_terms_by_ωB97M-V_kJ_per_mol": -98.4, "centre": "Si3", "centre's_charge": 2.06, "centre's_neighbours": [{"atoms": "Si3–N2", "group": "NH₂(B), which leaves", "length_ang": 5.048, "bond_order": 0, "charge": -0.79, "hydrogen_bonds_accepted": 1}, {"atoms": "Si3–F4", "group": "F", "length_ang": 1.631, "bond_order": 0.6, "charge": -0.6, "hydrogen_bonds_accepted": 0}, {"atoms": "Si3–F5", "group": "F", "length_ang": 1.685, "bond_order": 0.53, "charge": -0.64, "hydrogen_bonds_accepted": 0}, {"atoms": "Si3–F6", "group": "F", "length_ang": 1.697, "bond_order": 0.5, "charge": -0.62, "hydrogen_bonds_accepted": 1}, {"atoms": "Si3–F7", "group": "F", "length_ang": 1.631, "bond_order": 0.6, "charge": -0.6, "hydrogen_bonds_accepted": 0}, {"atoms": "Si3–O8", "group": "OH", "length_ang": 1.677, "bond_order": 0.66, "charge": -0.85, "hydrogen_bonds_accepted": 1}]}], "barrier": {"at_25_C_kJ_per_mol": {"ωB97M-V": 43.5, "PBE0-D3(BJ)": 42.7, "r²SCAN-D4": 36.7, "LC-ωPBE-D3(BJ)": 40.6, "CCSD(T)": 48.7, "ωB97M-V in C-PCM": 54.9}, "range_over_the_methods_kJ_per_mol": 18.2, "that_range_as_percent_of_ωB97M-V's_barrier": 42, "by_ωB97M-V_it_runs": "from the separate reactants to saddle 2", "its_parts_by_ωB97M-V_kJ_per_mol": {"energy_in_a_vacuum": 18.8, "the_continuum": -27.9, "zero_point_energy": 2.3, "thermal_enthalpy": 0.0, "minus_T_times_entropy": 50.2}, "the_same_rise_by_the_structures'_B3LYP-D4_kJ_per_mol": 46.5}, "rates": [{"celsius": 25, "barrier_by_ωB97M-V_kJ_per_mol": 43.5, "log10_of_the_rate_per_second_with_1_mol_per_L_of_etchant": {"ωB97M-V": 5.2, "PBE0-D3(BJ)": 5.3, "r²SCAN-D4": 6.4, "LC-ωPBE-D3(BJ)": 5.7, "CCSD(T)": 4.3, "ωB97M-V in C-PCM": 3.2}, "log10_of_the_dilute_rate_constant_from_the_separate_reactants_by_ωB97M-V_L_per_mol_s": 5.2}, {"celsius": 80, "barrier_by_ωB97M-V_kJ_per_mol": 53.2, "log10_of_the_rate_per_second_with_1_mol_per_L_of_etchant": {"ωB97M-V": 5.0, "PBE0-D3(BJ)": 5.1, "r²SCAN-D4": 6.2, "LC-ωPBE-D3(BJ)": 5.4, "CCSD(T)": 4.2, "ωB97M-V in C-PCM": 3.3}}], "net_reaction": {"about": "That bond's reaction with the neutral reagent, between separate molecules in the continuum with no explicit water, each at 1 mol/L but for water, which is pure. Against eight measured equilibria, ωB97M-V's net reactions are 28 kJ/mol (109%) too favourable for the four in which HF replaces a borate's OH, and 6 (47%) off on average for the rest. Against the NBS tables (Wagman et al., J. Phys. Chem. Ref. Data 11, Suppl. 2, 1982), ωB97M-V in SMD hydrates a lone HF 14 kJ/mol (43%) too weakly, and a water 4 kJ/mol (16%) too strongly, which by itself makes the side with HF too high.", "smiles": "BN[Si](F)(F)F + F >> BN + F[Si](F)(F)F", "free_energy_at_25_C_kJ_per_mol": {"ωB97M-V": -66.9, "PBE0-D3(BJ)": -64.9, "r²SCAN-D4": -73.9, "LC-ωPBE-D3(BJ)": -62.8, "CCSD(T)": -69.1, "ωB97M-V in C-PCM": -70.1}, "energy_without_thermal_terms_by_ωB97M-V_kJ_per_mol": -65.3}, "starts_in_the_search": 8568, "series": ["SiF₃ bound to N, in which what changes is the group that leaves", "SiF₃–NHBH₂ with each etchant"], "structures_ang": {"the separate cluster": ["B 1.322 -0.371 -0.742", "N 0.329 -0.549 0.253", "Si -1.024 0.444 0.425", "F -1.841 0.043 1.724", "F -0.648 1.982 0.551", "F -2.027 0.363 -0.804", "H 2.254 -1.130 -0.798", "H 1.203 0.550 -1.513", "H 0.432 -1.332 0.904"], "the reactants' complex": ["B 0.253 0.365 2.187", "N 0.088 -0.635 1.202", "Si -1.214 -1.699 1.105", "F -2.554 -1.060 0.534", "F -1.620 -2.272 2.531", "F -0.867 -2.941 0.178", "F -0.904 -0.704 -2.141", "O -1.205 1.555 -1.339", "O 1.722 -0.632 -1.277", "O 1.378 2.074 -0.843", "H 1.213 1.092 2.138", "H -0.572 0.471 3.062", "H 0.790 -0.692 0.451", "H -1.068 0.247 -1.797", "H -1.712 1.562 -0.512", "H -0.278 1.840 -1.093", "H 1.657 1.139 -0.989", "H 2.437 -1.117 -1.714", "H 0.907 -0.829 -1.781", "H 1.547 2.238 0.098"], "saddle 1": ["B -2.449 -2.599 -0.630", "N -1.522 -1.542 -0.774", "Si -1.801 0.130 -0.677", "F -1.209 0.913 0.579", "F -1.563 0.994 -1.994", "F -3.380 0.298 -0.451", "F 0.665 -0.025 -1.016", "O 2.356 1.769 1.735", "O 1.704 2.066 -0.747", "O 1.622 -0.845 1.422", "H -2.050 -3.733 -0.735", "H -3.608 -2.363 -0.405", "H -0.553 -1.800 -0.962", "H 0.874 -1.123 1.972", "H 1.997 2.059 0.232", "H 3.307 1.837 1.914", "H 1.060 2.787 -0.850", "H 1.170 1.046 -0.917", "H 1.234 -0.669 0.537", "H 2.145 0.800 1.767"], "intermediate 1": ["B 0.813 0.442 -2.072", "N -0.440 -0.136 -1.809", "Si -1.816 0.357 -0.860", "F -2.977 1.354 -1.440", "F -1.992 -0.178 0.696", "F -1.019 1.731 -0.232", "F -2.710 -0.977 -1.386", "O -0.247 -2.094 1.714", "O 1.837 -0.732 1.293", "O 1.067 1.638 1.461", "H 1.581 -0.149 -2.799", "H 1.132 1.503 -1.599", "H -0.601 -1.024 -2.285", "H 0.314 1.739 0.833", "H -0.369 -2.290 2.657", "H -0.989 -1.507 1.467", "H 2.143 -0.917 0.387", "H 1.543 0.286 1.338", "H 0.991 -1.318 1.470", "H 1.741 2.271 1.165"], "saddle 2": ["B 2.037 1.799 -0.105", "N 1.061 0.710 0.035", "Si 0.447 0.213 1.686", "F 1.423 0.322 2.978", "F -1.056 -0.386 1.848", "F 1.020 -1.352 1.376", "F -0.122 1.760 1.933", "O -0.153 -2.692 -0.804", "O -1.044 1.388 -1.241", "O -2.170 -0.982 -1.518", "H 1.935 2.764 0.598", "H 2.892 1.690 -0.940", "H 1.347 -0.105 -0.518", "H 0.094 1.092 -0.536", "H -0.435 -3.596 -0.599", "H 0.276 -2.368 0.011", "H -1.540 0.516 -1.348", "H -1.622 1.969 -0.719", "H -2.910 -1.111 -0.906", "H -1.479 -1.632 -1.231"], "intermediate 2": ["B 1.439 1.692 0.877", "N 0.730 0.590 0.226", "Si 1.583 -0.141 -1.420", "F 2.278 -0.753 -2.784", "F 0.284 -1.090 -1.552", "F 2.815 -0.606 -0.483", "F 1.534 1.361 -2.020", "O -2.033 1.000 -0.621", "O -2.311 -1.509 0.585", "O 0.139 -1.744 1.807", "H 1.149 2.820 0.584", "H 2.306 1.432 1.666", "H 0.639 -0.243 0.845", "H -0.222 0.861 -0.082", "H -2.197 1.007 -1.577", "H -2.560 1.736 -0.270", "H -3.081 -1.501 1.173", "H -2.292 -0.616 0.172", "H -0.765 -1.747 1.405", "H 0.566 -2.547 1.470"], "saddle 3": ["B -1.925 1.556 -0.175", "N -0.863 0.620 -0.120", "Si -1.106 -0.757 1.882", "F -1.242 -1.682 3.191", "F -2.468 -1.131 1.158", "F 0.226 -1.358 1.267", "F -0.995 0.666 2.578", "O -0.350 -1.721 -1.920", "O 2.243 -1.004 -1.300", "O 2.029 1.180 0.426", "H -1.798 2.628 0.363", "H -2.956 1.249 -0.720", "H 0.085 0.956 0.084", "H -0.846 -0.154 -0.796", "H -0.499 -1.580 -2.867", "H 0.598 -1.484 -1.774", "H 2.213 -0.214 -0.712", "H 2.801 -0.741 -2.047", "H 2.349 0.987 1.322", "H 2.504 1.984 0.161"], "the products' complex": ["B 1.457 -1.189 1.530", "N 2.540 -0.379 1.168", "Si -2.419 -0.231 0.234", "F -3.733 -0.101 -0.722", "F -3.321 0.275 1.565", "F -1.509 -0.745 -1.103", "F -2.155 -1.674 0.947", "O -1.361 1.058 0.421", "O 0.966 1.356 -0.569", "O 0.550 0.059 -2.699", "H 1.199 -2.160 0.862", "H 0.782 -0.879 2.481", "H 2.874 0.383 1.756", "H 0.306 0.598 -3.469", "H -1.560 1.651 1.163", "H 0.024 1.277 -0.155", "H 3.210 -0.649 0.450", "H 0.889 0.882 -1.493", "H 1.551 0.788 -0.002", "H -0.290 -0.320 -2.364"]}, "run_times": ["search by a learned potential (OrbMol-v2) plus a model of solvation, 2 runs (11 to 20 atoms): 238 to 1,002 s each on 16 vCPUs (AMD EPYC).", "convergence of saddles, with the descents to their ends, by B3LYP-D4 in C-PCM water, in PySCF, 3 runs (20 atoms): 357 to 437 s each on 8 vCPUs (AMD EPYC, Intel Xeon).", "relaxation of the lowest candidates by B3LYP-D4 in C-PCM water, in PySCF, 5 runs (20 atoms): 57 to 625 s each on 8 vCPUs (AMD EPYC, Intel Xeon).", "vibrations by B3LYP-D4 in C-PCM water, in PySCF, 7 runs (20 atoms): 238 to 394 s each on 16 vCPUs (AMD EPYC, Intel Xeon).", "search by a learned potential (OrbMol-v2) plus a model of solvation, 4 runs (2 to 9 atoms): 11 to 221 s each on 4 vCPUs (AMD EPYC, Intel Xeon).", "relaxation of the lowest candidates by B3LYP-D4 in C-PCM water, in PySCF, 5 runs (2 to 11 atoms): 12 to 117 s each on 4 vCPUs (AMD EPYC, Intel Xeon).", "vibrations by B3LYP-D4 in C-PCM water, in PySCF, 5 runs (2 to 11 atoms): 7 to 128 s each on 4 vCPUs (AMD EPYC).", "def2-TZVPD single points in PySCF, in four functionals in SMD water, and in ωB97M-V also in C-PCM and a vacuum, 12 runs (2 to 20 atoms): 11 to 550 s each on 4 vCPUs (AMD EPYC, Intel Xeon)."]}